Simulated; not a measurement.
{"formula": "Pd8Sn", "space_group": "I4/mmm", "property": "electric field gradients and quadrupole couplings", "method": {"name": "r²SCAN", "program": "our DFT code", "known_error": "In our tests on 74 crystals, 83 quadrupole couplings of various elements lay typically 10% from the measured ones, and within 25% four times in five, though small ones can be far off."}, "notes": ["The gradients are for atoms at rest. Vzz is the tensor's principal value of largest size. A coupling is the size of eQVzz/h, for the isotope's tabulated quadrupole moment Q (Stone, IAEA, INDC(NDS)-0833, 2021). A site's number counts its element's sites in the structure's order.", "Spin–orbit coupling is left out, which can move the gradients at and beside Sn. In our tests it moved some heavy elements' by next to nothing, and Bi's in Bi₂Se₃ by over half."], "caution": "Some of these results are doubtful; see the notes after them.", "values": {"sites": {"Pd1": {"Vzz_1e21_V_per_m2": -2.76, "asymmetry": 0.28, "Vzz_axis": "at right angles to c", "isotope": "105Pd", "quadrupole_coupling_size_MHz": 44.0, "highest_NQR_line_MHz": 13.0}, "Pd2": {"Vzz_1e21_V_per_m2": 1.74, "asymmetry": 0.02, "Vzz_axis": "at right angles to c (along its bonds to Pd and Sn)", "isotope": "105Pd", "quadrupole_coupling_size_MHz": 27.7, "highest_NQR_line_MHz": 8.32}, "Sn": {"Vzz_1e21_V_per_m2": 1.29, "asymmetry": 0.0}}}, "structure": {"cell": {"a": 8.348, "c": 3.967}, "sites": [["Pd", "8h", 0.333, 0.333, 0], ["Pd", "8i", 0.3341, 0, 0], ["Sn", "2a", 0, 0, 0]], "relaxed_in": "r²SCAN", "starting_structure": "a calculated one from the Alexandria database"}, "ground_state": {"method": "r²SCAN", "program": "our DFT code", "energy_above_hull_meV_per_atom": 1, "magnetic_order": "none"}, "notes_on_the_results": {"notes": ["At Pd2, a coarser mesh of k-points changes the gradient by 5%.", "By Löwdin's projections, Pd1's d orbitals hold 9.35 electrons, and dxy + dx²−y² − (dxz + dyz)/2 − dz² is 0.00, with z along the axis of Vzz; Pd2's d orbitals hold 9.33 electrons, and dxy + dx²−y² − (dxz + dyz)/2 − dz² is 0.00, with z along the axis of Vzz. These counts move charge from anions to cations, so they compare only between sites with like neighbours, and to about 0.03 electron. A positive imbalance makes Vzz more positive, but uneven p orbitals, which aren't counted, often outweigh it.", "The gradient at Pd1 and Pd2 is what is left of large parts that cancel. In our repeats of gradients over 0.3 × 10²¹ V/m² that passed our other checks, our DFT code's and VASP's sizes differed by over a quarter at 3 of 36 sites of Pd and 12 of 55 of Pt.", "At Sn, a coarser mesh of k-points may change the gradient by up to a quarter, or by 0.04 × 10²¹ V/m² where it is small."]}, "run_times": {"this_property": ["Our DFT code, r²SCAN single point with electric field gradients (9 atoms, 3,000 k-points): 18 s on 16 vCPUs (AMD EPYC).", "Our DFT code, r²SCAN single point with electric field gradients (9 atoms, 1,440 k-points): 27 s on 4 vCPUs (AMD EPYC).", "Our DFT code, r²SCAN single point (9 atoms, 648 k-points): 29 s on 4 vCPUs (AMD EPYC).", "Together these used 8.5 vCPU-minutes."]}}